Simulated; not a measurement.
{"defect": "interstitial O", "place": "0.7 Å into the amorphous La₂O₃ from interface 1, amorphous La₂O₃ under amorphous HfO₂", "stack": "amorphous La₂O₃ on amorphous HfO₂", "series": ["interstitial O in a stack of amorphous La₂O₃ on amorphous HfO₂, by its depth at interface 1, amorphous La₂O₃ under amorphous HfO₂"], "model": "The clean cell has 210 atoms and is 11.0 × 11.0 Å in the plane. It repeats 13 Å of amorphous La₂O₃ and 12 Å of amorphous HfO₂, with no vacuum. The periodic stack has 13 Å of amorphous La₂O₃ and 12 Å of amorphous HfO₂, with two abrupt interfaces and no hydrogen. Both glasses were melted and quenched together, with walls to keep their cations from mixing, on the learned potential NEP89, and then annealed on the learned potential PET-MAD, while a restraint kept the layers from polarising along the normal. This one was chosen from 8 that r²SCAN relaxed, by their energies, gaps, built-in fields and odd coordinations. r²SCAN aged it by keeping whichever of 280 local disturbances lowered it, and relaxed its atoms and its period at a fixed area. It is one model of many possible local structures.", "method": "Plane-wave PAW DFT in our DFT code, with waves that fade out about a cutoff of 510 eV and end at 561, the one k-point (¼, ¼, ¼) and 0.01 eV of Gaussian smearing. The meta-GGA r²SCAN and the screened hybrid HSE06 each relaxed all the atoms, at a fixed lattice. The learned potential PET-MAD, which knows no charge, relaxed 121 starts near this site and proposed 32 forms. Rough neutral single points, and then the relaxed states' orbitals, suggested which charges could be stable with the Fermi level between about -0.7 and 5.0 eV on HSE06's scale below. No charge past ±4 was tried, nor past ±2 in a cell that differs from the clean one only by an O atom or an added H. r²SCAN relaxed the likeliest forms, and some that were built by rule, with the charge +1, 0, −1 or −2. In each charge that it held, it also relaxed any new form among the lowest two that another learned potential found from those forms and 32 or more distortions. That search had two rounds, whose starts and forms are counted together, repeats included. The second had more and other distortions, and handed up to twice as many forms to r²SCAN. HSE06 relaxed the lowest of them and further starts, with the charge +2, +1, 0, −1 or −2. Each charge's lowest state was then solved again, in every functional, with a free spin and a search for lower electronic states. A charge counts only if it stays at the defect. Its periodic images are removed by this study's own solution of Komsa and Pasquarello's model, with a Gaussian charge and a fitted dipole between layers of calculated permittivity, lined up at the far atoms. As a check, HSE06 relaxed each state again in a cell of twice the area, without that search. A layer's band edges are calculated apart, in the same functional on a k-mesh, and lined up by the potential at its inner atoms. They are the bulk material's, and lack a thin layer's confinement, though a monolayer's are those of the lone sheet. A crystal's have r²SCAN's shift from spin–orbit coupling, which nothing else has, and a glass's lie in the tails of its bands. No energy has vibrations or temperature.", "known_errors": "Against 10 measured levels of dangling bonds at Si and SiC under SiO₂, HSE06 was 0.58 eV off on average (28% of the gap). That failed our check, as it did no better between like cases than predicting no change. On Si its +1/0 levels were on average 0.31 eV too low (28%), and its 0/−1 levels 0.13 eV too high (12%). On SiC those of a C adatom over a second-layer C, which may not be the measured centre, were 2.01 eV too high (62%). Against 46 measured levels of main-group defects in bulk crystals, placed in the middle of such stacks' channels, HSE06 gave a value for 43, and was 0.13 eV off on average (7% of the gap). That missed our marks, but beat predicting no change between like cases. Against 24 measured levels of transition metals placed likewise, HSE06 was 0.18 eV off on average (13% of the gap). That passed our check. Against 9 measured levels in insulators, which are less surely assigned, HSE06 gave a value for 7, and was 0.54 eV off on average (8% of the insulator's calculated gap), mostly too low. That missed our marks, but beat predicting no change between like cases. Against 36 measured valence offsets at insulators, HSE06 was 0.73 eV off on average (36% of their size), mostly too low. That missed our marks, but beat predicting no change between like cases. HSE06's isotropic hyperfine couplings were a median of 22% from 9 measured ones. That missed our marks, but beat predicting no change between like cases. A 4×4 k-mesh moved r²SCAN's formation energies of seven defects by up to 0.03 eV (about 1%) in a stack on Si that is 12 Å wide, and a Si vacancy's by 0.18 eV (about 5%) in one of 11 Å. The search for forms had one round unless the method says two, and it can miss a lower one, above all in a glass. After one round, a harder search put some charge over 0.1 eV lower in r²SCAN in 18 of 70 random defects, by 0.55 eV on average (19% of those formation energies) and up to 1.3. After two, a third round did so in 8 of 50 others, by 0.47 eV on average (23% of those formation energies) and up to 1.0. A state with fewer than two unpaired electrons had our DFT code's light search for lower electronic states, and its standard one lowered none of 180 such states. In 139 defects, VASP's r²SCAN levels on the same structures differed by 0.02 eV on average (0.8% of the first layer's HSE06 gap).", "notes": ["In HSE06's charge +1 and 0 the added atom has displaced one of the stack's own, which leaves O206 as the interstitial. ", "In HSE06's charge −1 and −2 the added atom has pushed one of the stack's own over 2 Å away. The place given is the added atom's, and the trap may lie several Å from it.", "In HSE06's charge +1 and 0 the atoms that have moved or rebonded reach nearly or right across the cell, so that form may need its own periodic images. ", "A level within about 1 eV of an edge of amorphous HfO₂ may be that of a carrier which the glass traps by itself, beside the defect.", "In charge −1 it lies 3.1 Å into the amorphous HfO₂ from interface 1, amorphous La₂O₃ under amorphous HfO₂.", "In charge −2 it lies 3.1 Å into the amorphous HfO₂ from interface 1, amorphous La₂O₃ under amorphous HfO₂."], "conventions": "Edges, levels and orbitals count from each functional's own valence edge of amorphous La₂O₃, where that layer comes nearest to the defect. A formation energy has the Fermi level there, and exchanges atoms with O₂ molecules. Atoms keep their numbers in the clean stack. The near atoms' places count from the defect's centre, with z across the layers. Each is at its periodic image nearest that, so a bond may cross the cell's edge. An IAO charge is an atom's charge in our DFT code's intrinsic atomic orbitals. A distortion includes any shift of whole layers against each other, which so small a cell can exaggerate.", "band_edges_eV": {"HSE06": {"amorphous La₂O₃": {"valence": 0.0, "conduction": 4.72}, "amorphous HfO₂": {"valence": -0.68, "conduction": 4.87}}, "HISS": {"amorphous La₂O₃": {"valence": 0.0, "conduction": 5.35}, "amorphous HfO₂": {"valence": -0.84, "conduction": 5.52}}, "TASK": {"amorphous La₂O₃": {"valence": 0.0, "conduction": 4.85}, "amorphous HfO₂": {"valence": -0.67, "conduction": 4.64}}, "r²SCAN": {"amorphous La₂O₃": {"valence": 0.0, "conduction": 3.73}, "amorphous HfO₂": {"valence": -0.56, "conduction": 3.88}}}, "lowest held charges as the Fermi level rises through the gap of amorphous La₂O₃": {"HSE06": ["+1", "0", "−2"], "HISS": ["+1", "0", "−2"], "TASK": ["0", "−2"], "r²SCAN": ["0", "−2"]}, "charge_transition_levels": [{"charges": "+1/0", "eV": {"HSE06": 0.45, "HISS": 0.75, "TASK": -0.13}, "against amorphous La₂O₃": {"in the gap": ["HSE06", "HISS"], "under the valence edge": ["TASK"]}, "in_HSE06": {"both_charges_can_be_the_lowest": true, "mass_weighted_distortion_angstrom_root_u": 5.8, "note": "The two charges differ in their bonds, so the distortion and any relaxation energy include that rebonding, which may have a barrier.", "from the edges of amorphous La₂O₃, eV": {"over_valence": 0.45, "under_conduction": 4.27}, "from the edges of amorphous HfO₂, eV": {"over_valence": 1.13, "under_conduction": 4.42}, "at the fixed atoms of charge +1": {"vertical_level_eV": 2.02, "relaxation_energy_eV": 1.57}}}, {"charges": "0/−1", "eV": {"HSE06": 2.01, "HISS": 2.47, "TASK": 1.19, "r²SCAN": 1.16}, "against amorphous La₂O₃": {"in the gap": ["HSE06", "HISS", "TASK", "r²SCAN"]}, "in_HSE06": {"both_charges_can_be_the_lowest": false, "mass_weighted_distortion_angstrom_root_u": 24.3, "note": "The two charges differ in their bonds, so the distortion and any relaxation energy include that rebonding, which may have a barrier.", "from the edges of amorphous La₂O₃, eV": {"over_valence": 2.01, "under_conduction": 2.71}, "from the edges of amorphous HfO₂, eV": {"over_valence": 2.69, "under_conduction": 2.86}}}, {"charges": "0/−2", "eV": {"HSE06": 1.52, "HISS": 1.96, "TASK": 0.72, "r²SCAN": 0.79}, "against amorphous La₂O₃": {"in the gap": ["HSE06", "HISS", "TASK", "r²SCAN"]}, "in_HSE06": {"both_charges_can_be_the_lowest": true, "mass_weighted_distortion_angstrom_root_u": 24.8, "note": "The two charges differ in their bonds, so the distortion and any relaxation energy include that rebonding, which may have a barrier.", "from the edges of amorphous La₂O₃, eV": {"over_valence": 1.52, "under_conduction": 3.2}, "from the edges of amorphous HfO₂, eV": {"over_valence": 2.2, "under_conduction": 3.35}}}, {"charges": "−1/−2", "eV": {"HSE06": 1.03, "HISS": 1.46, "TASK": 0.26, "r²SCAN": 0.42}, "against amorphous La₂O₃": {"in the gap": ["HSE06", "HISS", "TASK", "r²SCAN"]}, "in_HSE06": {"both_charges_can_be_the_lowest": false, "mass_weighted_distortion_angstrom_root_u": 5.3, "from the edges of amorphous La₂O₃, eV": {"over_valence": 1.03, "under_conduction": 3.7}, "from the edges of amorphous HfO₂, eV": {"over_valence": 1.71, "under_conduction": 3.85}, "at the fixed atoms of charge −1": {"vertical_level_eV": 2.73, "relaxation_energy_eV": 1.71}, "at the fixed atoms of charge −2": {"vertical_level_eV": -0.12, "relaxation_energy_eV": 1.15}, "eV in a cell of twice the area": 1.03}}], "U = E(q+1) + E(q−1) − 2E(q), in eV, by q": {"0": {"HSE06": 1.56, "HISS": 1.72, "TASK": 1.32}, "−1": {"HSE06": -0.98, "HISS": -1.01, "TASK": -0.93, "r²SCAN": -0.73}}, "charge_states": [{"charge": "+1", "formation_energy_eV": {"HSE06": -0.17, "HISS": -0.53}, "in_HSE06": {"net_spin_moment_mu_B": 1, "atoms": [{"atom": "O211", "bonds_angstrom": {"Hf108": 1.979, "Hf114": 2.105, "Hf128": 2.397, "La32": 3.06}, "bond_angles_degrees": [84.4, 94.2, 96.0, 109.1, 135.3, 144.5], "iao_charge": -0.76}, {"atom": "O87", "bonds_angstrom": {"O206": 1.337, "Hf113": 2.417, "La32": 2.54}, "bond_angles_degrees": [86.2, 102.0, 120.2], "iao_charge": -0.17, "iao_charge_in_the_clean_stack": -0.75}, {"atom": "O206", "bonds_angstrom": {"O87": 1.337, "La35": 2.558, "La28": 2.604}, "bond_angles_degrees": [78.1, 114.7, 126.9], "iao_charge": -0.29, "iao_charge_in_the_clean_stack": -0.74}, {"atom": "La28", "bonds_angstrom": {"O69": 2.337, "O71": 2.398, "O49": 2.419, "O166": 2.503, "O206": 2.604, "O43": 2.627}, "iao_charge": 1.15, "iao_charge_in_the_clean_stack": 1.21}, {"atom": "O64", "bonds_angstrom": {"La21": 2.217, "La17": 2.366, "La35": 2.498, "La26": 2.612}, "bond_angles_degrees": [92.9, 95.8, 96.8, 98.6, 116.5, 145.2], "iao_charge": -0.66, "iao_charge_in_the_clean_stack": -0.69}, {"atom": "La35", "bonds_angstrom": {"O190": 2.327, "O194": 2.444, "O64": 2.498, "O62": 2.5, "O206": 2.558, "O169": 2.56, "O58": 2.569, "O80": 2.848}, "iao_charge": 1.16, "iao_charge_in_the_clean_stack": 1.14}, {"atom": "Hf92", "bonds_angstrom": {"O62": 1.925, "O200": 1.957, "O135": 2.101, "O42": 2.162, "O179": 2.259, "O134": 2.408}, "iao_charge": 1.48, "iao_charge_in_the_clean_stack": 1.51}, {"atom": "O194", "bonds_angstrom": {"Hf114": 2.061, "Hf106": 2.163, "Hf108": 2.342, "La35": 2.444}, "bond_angles_degrees": [98.0, 99.9, 101.2, 104.6, 114.3, 133.1], "iao_charge": -0.76, "iao_charge_in_the_clean_stack": -0.76}], "new_bonds_angstrom": {"La26–O64": 2.61, "La28–O206": 2.6, "La32–O81": 2.78, "La32–O211": 3.06, "La35–O80": 2.85, "La35–O206": 2.56, "O87–O206": 1.34, "Hf107–O140": 2.79, "Hf108–O194": 2.34, "Hf108–O211": 1.98, "Hf113–O208": 2.41, "Hf114–O211": 2.11, "Hf128–O211": 2.4}, "broken_bonds_angstrom": {"La28–O64": 3.95, "La35–O87": 3.53, "Hf92–O194": 3.7, "Hf108–O206": 3.58, "Hf114–O206": 3.98}, "largest_move_of_a_host_atom_angstrom": {"within 5 Å": 3.14, "beyond": 0.84}, "hirshfeld_spins": {"O87": 0.45, "O206": 0.27, "O61": 0.2}, "hyperfine_couplings_MHz": [{"atom": "O87", "isotope": "O-17", "isotropic": -78.2, "principal_values": [-255.9, 9.1, 12.3]}, {"atom": "O206", "isotope": "O-17", "isotropic": -23.6, "principal_values": [-125.7, 24.7, 30.3]}, {"atom": "O61", "isotope": "O-17", "isotropic": -43.6, "principal_values": [-113.7, -8.7, -8.5]}, {"atom": "La22", "isotope": "La-139", "isotropic": 24.1, "principal_values": [16.9, 17.1, 38.1]}], "localised_orbitals": [{"eV": 1.62, "spin": "down", "filling": 0.0, "share_on_the_near_atoms": 0.31, "largest_shares": {"O87": 0.41, "O206": 0.26, "O61": 0.18}}], "included_correction_for_periodic_images_eV": 0.04, "near_atoms_angstrom": {"O211": [0.0, 0.04, -0.06], "Hf108": [-0.73, 1.43, 1.14], "Hf114": [-1.49, -1.39, -0.45], "Hf128": [1.86, -1.43, -0.44], "O147": [2.47, 0.14, 0.64], "O194": [-2.55, 0.14, 0.43], "O158": [0.14, -2.32, -1.22], "O210": [1.03, -2.01, 1.54], "O163": [0.97, 1.39, 2.35], "O58": [-1.79, -0.55, -2.27], "O65": [2.02, -0.25, -2.13], "O149": [0.6, 2.94, 0.38], "La32": [1.61, 2.02, -1.75], "O157": [-1.73, -2.02, 1.67], "O206": [-1.11, 2.08, -2.36], "Hf103": [1.99, -0.4, 2.77], "O169": [-2.12, 2.73, 0.16], "La35": [-3.41, 1.31, -1.54], "O87": [-0.55, 3.28, -2.18], "Hf106": [-3.42, -0.37, 2.34], "O42": [-3.03, -2.9, -0.35], "O135": [4.15, -1.21, -0.82], "Hf113": [-0.87, 4.46, -0.09], "O166": [1.13, 2.09, -4.12], "O62": [-4.4, -0.93, -2.01], "O179": [-5.06, -1.12, 1.13], "La17": [-3.13, -1.03, -4.16], "O43": [-1.47, 0.47, -5.12], "La26": [4.43, -0.14, -3.12], "O190": [5.33, 1.3, -1.01], "Hf92": [-5.05, -2.29, -0.81], "La28": [-1.09, 3.05, -4.78], "O64": [-4.32, 0.99, -3.84], "O80": [-4.69, 3.67, -2.48], "O134": [-5.12, -3.89, 0.99], "O200": [-5.23, -3.67, -2.18], "O49": [-0.03, 5.2, -4.48], "O69": [-0.07, 2.55, -6.83], "O71": [-3.24, 3.85, -5.49], "La21": [-5.16, 2.79, -4.83]}}}, {"charge": "0", "formation_energy_eV": {"HSE06": 0.28, "HISS": 0.22, "r²SCAN": 0.1}, "in_HSE06": {"net_spin_moment_mu_B": 0, "atoms": [{"atom": "O211", "bonds_angstrom": {"Hf108": 1.978, "Hf114": 2.095, "Hf128": 2.382, "La32": 3.129}, "bond_angles_degrees": [84.5, 91.6, 96.7, 110.0, 132.9, 146.3], "iao_charge": -0.75}, {"atom": "La28", "bonds_angstrom": {"O49": 2.414, "O69": 2.424, "O71": 2.428, "O166": 2.474, "O87": 2.541, "O43": 2.62}, "iao_charge": 1.16, "iao_charge_in_the_clean_stack": 1.21}, {"atom": "O64", "bonds_angstrom": {"La21": 2.211, "La17": 2.376, "La35": 2.497, "La26": 2.628}, "bond_angles_degrees": [92.1, 95.6, 97.0, 98.6, 117.3, 145.2], "iao_charge": -0.67, "iao_charge_in_the_clean_stack": -0.69}, {"atom": "La35", "bonds_angstrom": {"O190": 2.372, "O194": 2.434, "O64": 2.497, "O62": 2.503, "O169": 2.546, "O206": 2.573, "O58": 2.589, "O80": 2.892}, "iao_charge": 1.17, "iao_charge_in_the_clean_stack": 1.14}, {"atom": "O87", "bonds_angstrom": {"O206": 1.443, "Hf113": 2.228, "La32": 2.399, "La28": 2.541}, "bond_angles_degrees": [78.2, 78.6, 105.2, 108.6, 123.1, 143.1], "iao_charge": -0.38, "iao_charge_in_the_clean_stack": -0.75}, {"atom": "Hf92", "bonds_angstrom": {"O62": 1.922, "O200": 1.96, "O135": 2.098, "O42": 2.168, "O179": 2.238, "O134": 2.434}, "iao_charge": 1.47, "iao_charge_in_the_clean_stack": 1.51}, {"atom": "O194", "bonds_angstrom": {"Hf114": 2.061, "Hf106": 2.164, "Hf108": 2.367, "La35": 2.434}, "bond_angles_degrees": [97.6, 99.6, 101.7, 103.2, 112.6, 135.5], "iao_charge": -0.76, "iao_charge_in_the_clean_stack": -0.76}, {"atom": "Hf108", "bonds_angstrom": {"O211": 1.978, "O55": 2.057, "O163": 2.088, "O169": 2.141, "O149": 2.153, "O194": 2.367, "O208": 2.79}, "iao_charge": 1.55, "iao_charge_in_the_clean_stack": 1.51}], "new_bonds_angstrom": {"La26–O64": 2.63, "La30–O206": 2.86, "La32–O81": 2.87, "La32–O211": 3.13, "La35–O80": 2.89, "La35–O206": 2.57, "O87–O206": 1.44, "Hf108–O194": 2.37, "Hf108–O211": 1.98, "Hf113–O208": 2.78, "Hf114–O211": 2.1, "Hf128–O211": 2.38}, "broken_bonds_angstrom": {"La28–O64": 3.9, "La35–O87": 3.44, "Hf92–O194": 3.65, "Hf108–O206": 3.46, "Hf114–O206": 3.78}, "largest_move_of_a_host_atom_angstrom": {"within 5 Å": 2.92, "beyond": 0.82}, "included_correction_for_periodic_images_eV": 0.0, "near_atoms_angstrom": {"O211": [0.0, 0.0, 0.0], "Hf108": [-0.74, 1.44, 1.14], "Hf114": [-1.49, -1.42, -0.42], "Hf128": [1.87, -1.41, -0.44], "O147": [2.49, 0.12, 0.67], "O194": [-2.57, 0.13, 0.41], "O158": [0.14, -2.34, -1.17], "O210": [1.03, -2.02, 1.56], "O163": [0.96, 1.4, 2.34], "O65": [2.01, -0.26, -2.13], "O58": [-1.78, -0.63, -2.26], "O149": [0.58, 2.95, 0.37], "O206": [-0.94, 1.82, -2.3], "La32": [1.53, 2.07, -1.78], "O157": [-1.74, -2.03, 1.7], "Hf103": [2.0, -0.39, 2.77], "O169": [-2.13, 2.74, 0.15], "O55": [-1.99, 1.09, 2.73], "O87": [-0.54, 3.2, -2.18], "La35": [-3.35, 1.31, -1.57], "Hf106": [-3.42, -0.4, 2.33], "O42": [-3.04, -2.93, -0.31], "O135": [4.15, -1.19, -0.82], "Hf113": [-0.91, 4.42, -0.35], "O208": [-1.32, 3.89, 2.34], "O166": [1.17, 2.14, -4.19], "O62": [-4.4, -0.92, -2.01], "La17": [-3.13, -1.03, -4.18], "O179": [-5.08, -1.15, 1.13], "O43": [-1.48, 0.5, -5.13], "La26": [4.43, -0.12, -3.11], "Hf92": [-5.05, -2.27, -0.81], "O190": [5.34, 1.31, -1.04], "La28": [-1.09, 3.04, -4.66], "O64": [-4.31, 1.01, -3.86], "O80": [-4.7, 3.7, -2.49], "O134": [-5.13, -3.91, 0.99], "O200": [-5.25, -3.64, -2.19], "O49": [-0.04, 5.21, -4.5], "O69": [-0.08, 2.59, -6.81], "O71": [-3.22, 3.87, -5.48], "La21": [-5.15, 2.8, -4.85]}}, "higher_forms_without_the_electronic_search": {"r²SCAN": [{"eV_higher": 0.22, "net_spin_moment_mu_B": 0, "new_bonds_angstrom": {"La16–O58": 2.78, "La30–O206": 2.57, "La32–O211": 2.96, "La35–O80": 2.94, "La35–O206": 2.58, "O58–O206": 1.48, "Hf108–O211": 1.96, "Hf114–O211": 2.0}, "broken_bonds_angstrom": {"La35–O58": 3.49, "Hf108–O206": 4.2}}, {"eV_higher": 0.58, "net_spin_moment_mu_B": 0, "new_bonds_angstrom": {"La26–O64": 2.65, "La35–O80": 2.88, "Hf103–O211": 2.15, "Hf104–O211": 2.19, "Hf108–O194": 2.39, "Hf119–O211": 2.23, "Hf128–O206": 2.43, "Hf128–O211": 2.2, "O178–O210": 1.49}, "broken_bonds_angstrom": {"La28–O64": 3.83, "Hf92–O194": 3.61, "Hf103–O210": 4.42, "Hf128–O210": 4.04}}, {"eV_higher": 0.75, "net_spin_moment_mu_B": 0, "new_bonds_angstrom": {"La26–O64": 2.66, "La35–O80": 2.95, "Hf108–O211": 2.17, "Hf114–O211": 2.15, "Hf128–O211": 2.59, "O206–O211": 1.49}, "broken_bonds_angstrom": {"La28–O64": 3.84, "Hf92–O194": 3.32}}, {"eV_higher": 0.81, "net_spin_moment_mu_B": 0, "new_bonds_angstrom": {"La35–O206": 3.05, "Hf103–O211": 2.42, "Hf114–O211": 2.34, "Hf128–O211": 2.24, "O210–O211": 1.48}, "broken_bonds_angstrom": {"Hf103–O210": 3.41, "Hf128–O210": 2.96}}, {"eV_higher": 1.25, "net_spin_moment_mu_B": 0, "new_bonds_angstrom": {"La32–O147": 2.84, "Hf103–O211": 2.14, "Hf104–O211": 2.21, "Hf107–O140": 2.67, "Hf114–O211": 2.59, "Hf119–O144": 2.44, "Hf128–O211": 2.16, "O178–O210": 1.48}, "broken_bonds_angstrom": {"Hf103–O210": 4.53, "Hf119–O140": 3.26, "Hf128–O210": 3.96}}, {"eV_higher": 1.34, "net_spin_moment_mu_B": 0, "new_bonds_angstrom": {"La32–O211": 2.68, "La35–O206": 2.74, "Hf108–O211": 2.24, "Hf128–O211": 2.58, "O206–O211": 1.48}, "broken_bonds_angstrom": {"La32–O206": 3.61}}]}}, {"charge": "−1", "formation_energy_eV": {"HSE06": 2.29, "HISS": 2.69, "r²SCAN": 1.25}, "in_HSE06": {"net_spin_moment_mu_B": 1, "atoms": [{"atom": "O211", "bonds_angstrom": {"Hf104": 2.152, "Hf103": 2.216, "Hf128": 2.233, "Hf119": 2.262}, "bond_angles_degrees": [85.3, 94.7, 96.1, 98.1, 102.5, 166.5], "iao_charge": -0.78}, {"atom": "O210", "bonds_angstrom": {"Hf97": 2.142, "Hf104": 2.255, "Hf114": 2.267}, "bond_angles_degrees": [99.8, 106.3, 108.1], "iao_charge": -0.53, "iao_charge_in_the_clean_stack": -0.8}, {"atom": "O157", "bonds_angstrom": {"Hf104": 2.119, "Hf106": 2.131, "Hf114": 2.162}, "bond_angles_degrees": [105.8, 115.4, 138.8], "iao_charge": -0.67, "iao_charge_in_the_clean_stack": -0.82}, {"atom": "Hf97", "bonds_angstrom": {"O160": 2.026, "O88": 2.055, "O210": 2.142, "O42": 2.212, "O167": 2.228, "O134": 2.229, "O162": 2.291}, "iao_charge": 1.54, "iao_charge_in_the_clean_stack": 1.55}, {"atom": "Hf103", "bonds_angstrom": {"O163": 2.115, "O174": 2.116, "O140": 2.166, "O148": 2.17, "O147": 2.191, "O211": 2.216, "O165": 2.281, "O198": 2.438}, "iao_charge": 1.56, "iao_charge_in_the_clean_stack": 1.58}, {"atom": "Hf119", "bonds_angstrom": {"O178": 2.028, "O173": 2.067, "O137": 2.077, "O140": 2.22, "O211": 2.262, "O198": 2.262, "O82": 2.304}, "iao_charge": 1.53, "iao_charge_in_the_clean_stack": 1.53}, {"atom": "Hf128", "bonds_angstrom": {"O147": 1.972, "O137": 2.061, "O158": 2.079, "O65": 2.097, "O135": 2.211, "O211": 2.233}, "iao_charge": 1.54, "iao_charge_in_the_clean_stack": 1.55}], "new_bonds_angstrom": {"Hf97–O210": 2.14, "Hf103–O211": 2.22, "Hf104–O211": 2.15, "Hf114–O210": 2.27, "Hf119–O211": 2.26, "Hf128–O211": 2.23}, "broken_bonds_angstrom": {"Hf97–O157": 2.84, "Hf103–O210": 4.57, "Hf119–O210": 3.44, "Hf128–O210": 3.91}, "largest_move_of_a_host_atom_angstrom": {"within 5 Å": 2.42, "beyond": 0.14}, "hirshfeld_spins": {"O210": 0.63, "O157": 0.3}, "hyperfine_couplings_MHz": [{"atom": "O210", "isotope": "O-17", "isotropic": -40.3, "principal_values": [-255.0, 66.8, 67.5]}, {"atom": "O157", "isotope": "O-17", "isotropic": -70.7, "principal_values": [-180.8, -16.0, -15.3]}, {"atom": "Hf106", "isotope": "Hf-177", "isotropic": 9.4, "principal_values": [7.2, 7.4, 13.8]}, {"atom": "O55", "isotope": "O-17", "isotropic": -2.3, "principal_values": [-8.0, 0.4, 0.5]}], "localised_orbitals": [{"eV": 2.44, "spin": "down", "filling": 0.0, "share_on_the_near_atoms": 0.88, "largest_shares": {"O210": 0.56, "O157": 0.28}}], "included_correction_for_periodic_images_eV": 0.05, "near_atoms_angstrom": {"O206": [-0.44, 0.31, 0.13], "Hf114": [-1.36, -1.47, -0.24], "Hf108": [-0.63, 1.72, 1.47], "O158": [0.31, -2.15, -1.29], "O147": [2.47, 0.09, 0.65], "Hf128": [2.1, -1.52, -0.43], "O211": [1.05, -1.95, 1.49], "O58": [-1.7, -0.68, -2.23], "O65": [2.1, -0.18, -2.05], "O157": [-1.73, -1.53, 1.89], "La32": [1.41, 2.07, -1.7], "O163": [1.14, 1.49, 2.42], "O149": [0.62, 3.07, 0.43], "O194": [-3.18, -0.43, 0.09], "O169": [-2.17, 2.6, 0.27], "Hf103": [2.03, -0.41, 2.74], "O210": [-1.04, -3.33, 1.04], "O174": [0.12, -0.53, 3.63], "Hf104": [-0.3, -2.6, 3.04], "Hf106": [-3.52, -0.42, 2.2], "O42": [-3.07, -3.01, -0.33], "O137": [2.61, -3.47, -0.02], "O140": [3.41, -1.93, 2.07], "O135": [4.23, -1.13, -0.86], "O165": [3.7, 1.12, 2.44], "Hf119": [2.23, -3.81, 1.99], "O198": [1.74, -2.57, 3.82], "Hf97": [-2.97, -4.07, 1.61], "O178": [0.56, -4.58, 2.86], "O162": [-3.88, -2.45, 2.94], "O160": [-1.92, -3.97, 3.35], "O148": [2.9, -0.23, 4.72], "O88": [-2.5, 5.24, 0.54], "O82": [2.7, 5.14, 1.04], "O134": [-5.12, -4.02, 1.04], "O173": [4.0, -4.5, 2.81], "O167": [-3.99, 5.23, 2.64]}}, "change of HSE06's formation energy in a cell of twice the area, eV": 0.0, "higher_forms_without_the_electronic_search": {"HSE06": [{"eV_higher": 0.04, "net_spin_moment_mu_B": 1, "new_bonds_angstrom": {"La16–O210": 2.99, "Hf97–O210": 2.28, "Hf103–O211": 2.35, "Hf104–O211": 2.13, "Hf114–O210": 2.2, "Hf119–O211": 2.25, "Hf128–O211": 2.29}, "broken_bonds_angstrom": {"Hf103–O210": 5.13, "Hf104–O210": 3.1, "Hf119–O210": 3.73, "Hf128–O210": 3.96}}], "r²SCAN": [{"eV_higher": 0.07, "net_spin_moment_mu_B": 1, "new_bonds_angstrom": {"La16–O210": 2.99, "Hf97–O210": 2.27, "Hf103–O211": 2.35, "Hf104–O211": 2.13, "Hf114–O210": 2.2, "Hf114–O211": 2.82, "Hf119–O211": 2.27, "Hf128–O211": 2.29}, "broken_bonds_angstrom": {"Hf103–O210": 5.11, "Hf104–O210": 3.06, "Hf119–O210": 3.72, "Hf128–O210": 3.96}}, {"eV_higher": 0.22, "net_spin_moment_mu_B": 1, "new_bonds_angstrom": {"La15–O71": 2.68, "La16–O58": 2.61, "La17–O206": 2.69, "La18–O77": 2.72, "La30–O206": 2.51, "La32–O211": 2.76, "La35–O80": 3.02, "La35–O206": 2.49, "O58–Hf92": 2.56, "Hf108–O211": 1.96, "Hf114–O211": 2.04}, "broken_bonds_angstrom": {"La10–O77": 3.57, "La18–O37": 3.36, "La30–O58": 3.63, "La32–O206": 3.39, "La35–O58": 3.75, "Hf92–O134": 3.1, "Hf97–O157": 2.91, "Hf108–O206": 4.28}}, {"eV_higher": 0.38, "net_spin_moment_mu_B": 1, "new_bonds_angstrom": {"La32–O147": 2.78, "La35–O206": 3.0, "Hf103–O211": 2.15, "Hf104–O211": 2.31, "Hf107–O140": 2.56, "Hf114–O211": 2.37, "Hf119–O144": 2.33, "Hf128–O211": 2.17}, "broken_bonds_angstrom": {"Hf103–O210": 4.3, "Hf119–O140": 3.47, "Hf128–O210": 3.67}}, {"eV_higher": 0.45, "net_spin_moment_mu_B": 1, "new_bonds_angstrom": {"La35–O206": 3.02, "Hf103–O211": 2.15, "Hf104–O211": 2.34, "Hf114–O211": 2.49, "Hf119–O211": 2.76, "Hf128–O211": 2.18}, "broken_bonds_angstrom": {"Hf103–O210": 4.22, "Hf128–O210": 3.7}}]}}, {"charge": "−2", "formation_energy_eV": {"HSE06": 3.32, "HISS": 4.15, "r²SCAN": 1.67}, "in_HSE06": {"net_spin_moment_mu_B": 0, "atoms": [{"atom": "O211", "bonds_angstrom": {"Hf104": 2.137, "Hf128": 2.217, "Hf103": 2.228, "Hf119": 2.316, "Hf114": 2.797}, "iao_charge": -0.77}, {"atom": "Hf97", "bonds_angstrom": {"O160": 2.025, "O210": 2.037, "O88": 2.045, "O42": 2.196, "O167": 2.307, "O134": 2.317, "O162": 2.384}, "iao_charge": 1.53, "iao_charge_in_the_clean_stack": 1.55}, {"atom": "O157", "bonds_angstrom": {"Hf106": 2.031, "Hf104": 2.088, "Hf114": 2.107}, "bond_angles_degrees": [104.6, 108.8, 144.5], "iao_charge": -0.75, "iao_charge_in_the_clean_stack": -0.82}, {"atom": "Hf103", "bonds_angstrom": {"O174": 2.107, "O163": 2.11, "O148": 2.178, "O140": 2.188, "O147": 2.194, "O211": 2.228, "O165": 2.28, "O198": 2.39}, "iao_charge": 1.56, "iao_charge_in_the_clean_stack": 1.58}, {"atom": "O210", "bonds_angstrom": {"Hf97": 2.037, "Hf114": 2.135, "Hf104": 2.238}, "bond_angles_degrees": [98.7, 99.2, 105.9], "iao_charge": -0.78, "iao_charge_in_the_clean_stack": -0.8}, {"atom": "Hf119", "bonds_angstrom": {"O178": 2.024, "O173": 2.067, "O137": 2.075, "O140": 2.2, "O198": 2.271, "O82": 2.31, "O211": 2.316}, "iao_charge": 1.53, "iao_charge_in_the_clean_stack": 1.53}, {"atom": "Hf128", "bonds_angstrom": {"O147": 1.973, "O137": 2.062, "O158": 2.07, "O65": 2.102, "O211": 2.217, "O135": 2.223}, "iao_charge": 1.54, "iao_charge_in_the_clean_stack": 1.55}], "new_bonds_angstrom": {"Hf97–O210": 2.04, "Hf103–O211": 2.23, "Hf104–O211": 2.14, "Hf114–O210": 2.13, "Hf114–O211": 2.8, "Hf119–O211": 2.32, "Hf128–O211": 2.22}, "broken_bonds_angstrom": {"Hf97–O157": 2.99, "Hf103–O210": 4.63, "Hf119–O210": 3.4, "Hf128–O210": 3.93}, "largest_move_of_a_host_atom_angstrom": {"within 5 Å": 2.46, "beyond": 0.24}, "included_correction_for_periodic_images_eV": 0.18, "near_atoms_angstrom": {"O206": [-0.45, 0.27, 0.12], "Hf114": [-1.33, -1.62, -0.04], "Hf108": [-0.62, 1.66, 1.47], "O158": [0.31, -2.15, -1.27], "O147": [2.47, 0.08, 0.64], "O211": [1.01, -1.93, 1.46], "Hf128": [2.1, -1.53, -0.43], "O58": [-1.69, -0.69, -2.3], "O65": [2.11, -0.2, -2.06], "O157": [-1.73, -1.38, 2.02], "La32": [1.44, 2.07, -1.7], "O163": [1.16, 1.48, 2.41], "O149": [0.61, 3.04, 0.43], "O194": [-3.17, -0.51, 0.11], "O169": [-2.15, 2.57, 0.29], "Hf103": [2.03, -0.41, 2.74], "O174": [0.13, -0.49, 3.64], "O210": [-1.01, -3.45, 1.02], "Hf104": [-0.34, -2.6, 2.97], "Hf106": [-3.5, -0.4, 2.23], "O42": [-3.03, -3.04, -0.34], "O137": [2.59, -3.49, -0.02], "O140": [3.4, -1.97, 2.05], "O135": [4.25, -1.15, -0.85], "O165": [3.7, 1.11, 2.44], "Hf119": [2.23, -3.83, 1.99], "O198": [1.72, -2.53, 3.79], "Hf97": [-2.86, -4.11, 1.57], "O162": [-3.87, -2.45, 2.94], "O178": [0.59, -4.59, 2.91], "O148": [2.91, -0.22, 4.72], "O160": [-1.92, -3.99, 3.36], "O88": [-2.53, 5.17, 0.51], "O82": [2.71, 5.13, 1.04], "O134": [-5.11, -4.02, 1.02], "O173": [4.0, -4.51, 2.8], "O167": [-4.01, 5.2, 2.63]}}, "change of HSE06's formation energy in a cell of twice the area, eV": 0.01, "higher_forms_without_the_electronic_search": {"r²SCAN": [{"eV_higher": 0.38, "net_spin_moment_mu_B": 0, "new_bonds_angstrom": {"Hf97–O210": 2.14, "Hf103–O211": 2.4, "Hf104–O211": 2.16, "Hf107–O140": 2.56, "Hf111–O173": 2.75, "Hf114–O210": 2.45, "Hf114–O211": 2.81, "Hf119–O191": 2.14, "Hf119–O211": 2.22, "Hf123–O173": 2.61, "Hf128–O211": 2.23}, "broken_bonds_angstrom": {"Hf95–O167": 2.93, "Hf103–O210": 4.76, "Hf119–O140": 3.79, "Hf119–O173": 3.72, "Hf119–O198": 3.55, "Hf128–O210": 3.95}}, {"eV_higher": 0.51, "net_spin_moment_mu_B": 0, "new_bonds_angstrom": {"La15–O71": 2.72, "La16–O58": 2.49, "La17–O206": 2.83, "La18–O77": 2.69, "La30–O206": 2.47, "La32–O211": 2.59, "La35–O80": 2.88, "La35–O206": 2.53, "O58–Hf92": 2.42, "Hf108–O211": 1.95, "Hf114–O211": 2.07}, "broken_bonds_angstrom": {"La10–O77": 3.6, "La18–O37": 3.36, "La30–O58": 3.79, "La35–O58": 3.9, "O42–Hf114": 2.96, "Hf92–O134": 3.24, "Hf97–O157": 2.97, "Hf106–O172": 2.94, "Hf108–O206": 4.2}}, {"eV_higher": 0.95, "net_spin_moment_mu_B": 0, "new_bonds_angstrom": {"La32–O147": 2.72, "La35–O206": 2.85, "Hf103–O211": 2.13, "Hf104–O211": 2.41, "Hf107–O140": 2.53, "Hf114–O211": 2.32, "Hf119–O144": 2.35, "Hf126–O208": 2.32, "Hf128–O211": 2.17}, "broken_bonds_angstrom": {"Hf103–O210": 4.17, "Hf108–O208": 3.4, "Hf119–O140": 3.57, "Hf128–O210": 3.52}}, {"eV_higher": 1.41, "net_spin_moment_mu_B": 0, "new_bonds_angstrom": {"La16–O58": 3.14, "La35–O206": 2.53, "Hf103–O211": 2.2, "Hf108–O211": 1.98, "Hf114–O211": 2.05}, "broken_bonds_angstrom": {"Hf103–O198": 2.94}}]}}], "to_add_to_HSE06's_formation_energies_eV": {"with O from amorphous HfO₂ that is in equilibrium with the element Hf": 5.2}, "charges_tried_and_not_held": {"HSE06": {"+2": "the charge or a change of bonds went elsewhere in the stack"}, "r²SCAN": {"+1": "a hole lay in the stack's own filled states, wholly or in part"}}, "agreement_of_the_functionals": {"formation_energies_of_one_sign": "4 of 4"}, "run_times": ["r²SCAN relaxation in our DFT code (210 atoms): 86 s on 16 vCPUs (AMD EPYC).", "search of the defect's forms with the learned potential PET-MAD, 2 runs (211 atoms): 537 to 547 s each on 16 vCPUs (AMD EPYC).", "r²SCAN single point with a search for lower states in our DFT code (210 atoms): 409 s on 16 vCPUs (AMD EPYC).", "r²SCAN rough single points on the proposed forms in our DFT code, 8 runs (211 atoms): 200 to 367 s each on 16 vCPUs (AMD EPYC 9755, Intel Xeon 6975P-C, Intel Xeon Platinum 8488C).", "r²SCAN relaxation in our DFT code, 32 runs (210 to 211 atoms): 13 to 45 s each on one H100.", "relaxations with a learned potential, and not DFT, 6 runs (211 atoms): 7 to 28 s each on one shared H100.", "r²SCAN single point with a search for lower states in our DFT code, 3 runs (211 atoms): 16 to 17 s each on one H100.", "HSE06 relaxation in our DFT code, 2 runs (210 to 420 atoms): 26 to 34 s each on one H200.", "HSE06 single point with a search for lower states in our DFT code (210 atoms): 53 s on one H200.", "HSE06 relaxation in our DFT code, 10 runs (211 to 421 atoms): 21 to 284 s each on one H100.", "HSE06 single point with a search for lower states in our DFT code, 7 runs (211 atoms): 52 to 129 s each on one H100.", "HISS single point with a search for lower states in our DFT code, 4 runs (211 atoms): 70 to 75 s each on one H100.", "HISS single point with a search for lower states in our DFT code (210 atoms): 81 s on one H200.", "TASK single point with a search for lower states in our DFT code, 4 runs (211 atoms): 16 to 18 s each on one H100.", "TASK single point with a search for lower states in our DFT code (210 atoms): 364 s on 16 vCPUs (AMD EPYC)."]}